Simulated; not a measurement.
{"formula": "CaSnI4", "space_group": "C2/m", "property": "Mössbauer parameters", "of": {"nucleus": "119Sn"}, "method": {"name": "r²SCAN+rVV10", "program": "dft", "known_error": "In our tests its isomer shifts missed 27 measured ones by 0.12 mm/s on average, and its splittings were typically a quarter off, and too large for tin(II)."}, "notes": ["The parameters are for atoms at rest. Velocities are for the γ ray of 23.87 keV. The splitting has the sign of eQVzz, for the excited level's tabulated quadrupole moment Q of −132 mb (Stone, IAEA, INDC(NDS)-0833, 2021).", "The isomer shift is against CaSnO₃ or SnO₂, from the density at the nucleus by a straight line that is fitted to the measured shifts of 27 sites. How well it ranks similar crystals hasn't been tested.", "Spin–orbit coupling is left out, which can move the gradients at and beside Sn and I. In our tests it moved some heavy elements' by next to nothing, and Bi's in Bi₂Se₃ by over half.", "The remaining notes are on the crystal's structure and ground state.", "The gap of a halide in r²SCAN+rVV10 is typically 25 to 35% too narrow, by our tests.", "With spin–orbit coupling a gap in r²SCAN+rVV10 is usually too narrow, so it needn't be nearer the real one than the gap without."], "values": {"sites": {"Sn": {"isomer_shift_mm_per_s": 4.06, "quadrupole_splitting_mm_per_s": -0.05, "Vzz_1e21_V_per_m2": 0.58, "asymmetry": 0.49, "Vzz_axis": "at 52° to its shortest bond (to I)"}}}, "structure": {"cell": {"a": 15.934, "b": 4.469, "c": 7.817, "beta": 119.06}, "sites": [["Ca", "2a", 0, 0, 0], ["Sn", "2d", 0, 0.5, 0.5], ["I", "4i", 0.1302, 0, 0.8022], ["I", "4i", 0.372, 0, 0.7097]], "relaxed_in": "r²SCAN+rVV10", "starting_structure": "a calculated one, made by putting other elements into a structure from the Materials Project or the Crystallography Open Database and relaxing it with the learned potential PET-OMat"}, "ground_state": {"method": "r²SCAN+rVV10", "program": "dft", "energy_above_hull_meV_per_atom": 0, "magnetic_order": "none"}, "notes_on_the_results": {"notes": ["By Löwdin's projections, Sn's valence shell holds 1.98 s and 1.67 p electrons, of which the p orbital along the axis of Vzz holds 0.55 electrons, and the two across it 0.56 each on average. These counts move charge from anions to cations, so they compare only between sites with like neighbours, and to about 0.03 electron. In our tests an imbalance of under 0.2 electron followed the gradient poorly. In a few test crystals an s electron was worth about +3.6 mm/s of shift, and a p electron −0.4."]}, "run_times": {"this_property": ["r²SCAN+rVV10 single point with electric field gradients (6 atoms, 200 k-points): 24 s on 4 vCPUs (Intel Xeon).", "r²SCAN+rVV10 single point (6 atoms, 200 k-points): 46 s on 4 vCPUs (Intel Xeon).", "Together these used 4.7 vCPU-minutes."]}}